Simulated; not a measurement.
{"formula": "Ba3CuU2S9", "space_group": "Cm", "property": "electric field gradients and quadrupole couplings", "method": {"name": "r²SCAN+rVV10", "program": "dft", "known_error": "In our tests on 74 crystals, none a known magnet or with a U, 83 quadrupole couplings lay typically 10% from the measured ones, but small ones can be far off, and in four salts with nearly degenerate d orbitals Fe's Mössbauer splittings were mostly 1.6 to 3 times too large."}, "notes": ["The gradients are for atoms at rest. Vzz is the tensor's principal value of largest size. A coupling is the size of eQVzz/h, for the isotope's tabulated quadrupole moment Q (Stone, IAEA, INDC(NDS)-0833, 2021). A site's number counts its element's sites in the structure's order.", "Spin–orbit coupling is left out, which can move the gradients at and beside U. In our tests it moved some heavy elements' by next to nothing, and Bi's in Bi₂Se₃ by over half.", "The gradients are those of the magnetic state, whose order, uneven filling of the orbitals or slight distortion can give a site a gradient or an asymmetry that the structure's symmetry forbids. Where it makes a site's atoms differ, the largest is given. An NQR line leaves out the hyperfine field of that order, which would split it.", "The remaining notes are on the crystal's structure and ground state.", "A partly filled 5f shell has several states in r²SCAN, and a calculation can end in one that is up to 0.1 eV per atom above the lowest, with another gap and another ranking of the magnetic orders. An order of the 5f electrons can distort a crystal far more here than it really does: in our tests it strained a cubic one by 3.5%.", "The ground state's moments on uranium are the spins alone, without the orbital moments that spin–orbit coupling brings. The real moments on uranium, and their order, may be quite different, or they may vanish.", "r²SCAN puts the filled 5f levels of uranium too high and the empty ones too low, so the real gap may be much wider than r²SCAN's.", "r²SCAN+rVV10 can choose the wrong magnetic order, or give one to a crystal that really has none."], "caution": "Some of these results are doubtful; see the notes after them.", "values": {"sites": {"Ba1": {"Vzz_1e21_V_per_m2": 1.85, "asymmetry": 0.01, "isotope": "137Ba", "quadrupole_coupling_size_MHz": 10.6, "highest_NQR_line_MHz": 5.28}, "Ba2": {"Vzz_1e21_V_per_m2": 2.43, "asymmetry": 0.07, "isotope": "137Ba", "quadrupole_coupling_size_MHz": 13.9, "highest_NQR_line_MHz": 6.95}, "Ba3": {"Vzz_1e21_V_per_m2": -7.72, "asymmetry": 0.17, "isotope": "137Ba", "quadrupole_coupling_size_MHz": 44.1, "highest_NQR_line_MHz": 22.1}, "Cu": {"Vzz_1e21_V_per_m2": 10.1, "asymmetry": 0.04, "Vzz_axis": "towards a neighbouring S", "isotope": "63Cu", "quadrupole_coupling_size_MHz": 53.9, "highest_NQR_line_MHz": 27.0}, "U1": {"Vzz_1e21_V_per_m2": null}, "U2": {"Vzz_1e21_V_per_m2": null}, "S1": {"Vzz_1e21_V_per_m2": -0.89, "asymmetry": 0.71, "isotope": "33S", "quadrupole_coupling_size_MHz": 1.49, "highest_NQR_line_MHz": 0.804}, "S2": {"Vzz_1e21_V_per_m2": 5.25, "asymmetry": 0.24, "isotope": "33S", "quadrupole_coupling_size_MHz": 8.81, "highest_NQR_line_MHz": 4.45}, "S3": {"Vzz_1e21_V_per_m2": 4.73, "asymmetry": 0.19, "isotope": "33S", "quadrupole_coupling_size_MHz": 7.93, "highest_NQR_line_MHz": 3.99}, "S4": {"Vzz_1e21_V_per_m2": 0.75, "asymmetry": 0.07, "isotope": "33S", "quadrupole_coupling_size_MHz": 1.26, "highest_NQR_line_MHz": 0.633}, "S5": {"Vzz_1e21_V_per_m2": 1.37, "asymmetry": 0.2, "isotope": "33S", "quadrupole_coupling_size_MHz": 2.3, "highest_NQR_line_MHz": 1.16}, "S6": {"Vzz_1e21_V_per_m2": 0.74, "asymmetry": 1.0, "isotope": "33S", "quadrupole_coupling_size_MHz": 1.24, "highest_NQR_line_MHz": 0.713}}}, "structure": {"cell": {"a": 12.208, "b": 7.106, "c": 8.767, "beta": 92.21}, "sites": [["Ba", "2a", 0, 0, 0], ["Ba", "2a", 0.3155, 0, 0.3358], ["Ba", "2a", 0.657, 0, 0.6665], ["Cu", "2a", 0.6594, 0, 0.1655], ["U", "2a", 0.3325, 0, 0.8551], ["U", "2a", 0.9829, 0, 0.4803], ["S", "2a", 0.1558, 0, 0.6709], ["S", "2a", 0.5235, 0, 0.9809], ["S", "2a", 0.7923, 0, 0.354], ["S", "4b", 0.0568, 0.2545, 0.3142], ["S", "4b", 0.259, 0.2543, 0.0227], ["S", "4b", 0.4063, 0.2499, 0.6669]], "relaxed_in": "r²SCAN+rVV10", "starting_structure": "a calculated one from the Alexandria database"}, "ground_state": {"method": "r²SCAN+rVV10", "program": "dft", "energy_above_hull_meV_per_atom": 47, "magnetic_order": "ferrimagnetic", "kind_of_order_is_decided_in_this_method": false}, "notes_on_the_results": {"notes": ["In 10²¹ V/m², Vzz comes out as +5.52 (asymmetry 0.54) at U1 and +5.45 (asymmetry 0.08) at U2. That isn't given as a value, since the f shell may be partly filled, and this calculation can't be relied on for which of its orbitals are filled.", "By Löwdin's projections, Cu's d orbitals hold 9.51 electrons, and dxy + dx²−y² − (dxz + dyz)/2 − dz² is +0.35, with z along the axis of Vzz. These counts move charge from anions to cations, so they compare only between sites with like neighbours, and to about 0.03 electron. A positive imbalance makes Vzz more positive, but uneven p orbitals, which aren't counted, often outweigh it.", "Where the asymmetry is near 1, Vzz's sign and axis say little.", "The remaining notes are on the crystal's structure and ground state.", "The crystal's relaxation began in space group P-3m1 with 15 atoms in the primitive cell, and didn't keep that symmetry.", "The magnetic order is undecided, since most of the net moment is that of Cu spins, alone or in chains or layers, on which the other spins' couplings largely cancel, and no order was obtained that differs only in that these alternate.", "Against the structure on which the magnetic orders were first compared, the lowest one's relaxation strains the crystal by up to 2.1% and shifts atoms by up to 0.39 Å."]}, "run_times": {"this_property": ["r²SCAN+rVV10 single point with electric field gradients (30 atoms, 60 k-points, spin-polarised): 9.7 min on 16 vCPUs (Intel Xeon).", "r²SCAN+rVV10 single point (30 atoms, 60 k-points, spin-polarised): 8.9 min on 16 vCPUs (Intel Xeon).", "Together these used 5.0 vCPU-hours."]}}